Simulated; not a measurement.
{"formula": "Ag5Au6In", "space_group": "Immm", "property": "plasma frequency and Fermi velocity", "method": {"name": "r²SCAN", "program": "The DFT code and BoltzTraP2 26.3.1", "known_error": "In our tests on 28 metals, its plasma frequencies missed the measured ones by 13% in the median and were mostly too high, most of all in the magnets Fe and FeSn, at 1.7 and 2.6 times the measured."}, "notes": ["BoltzTraP2 interpolated the bands from 3194 irreducible k-points. The sums over the Fermi surface are at 300 K, without spin–orbit coupling. The plasma frequency is Drude's, unscreened. All electrons are taken to have one mean free path λ, which isn't calculated. Correlations that make electrons heavier are left out."], "values": {"plasma_frequency_eV": 7.86, "rms_fermi_velocity_1e5_m_per_s": 12.4, "resistivity_times_mean_free_path_1e-16_ohm_m2": 10.1, "lowest_plasma_frequency_eV": 7.62, "highest_plasma_frequency_eV": 8.03, "resistivity_times_mean_free_path_along_best_axis_1e-16_ohm_m2": 9.75, "resistivity_times_mean_free_path_along_worst_axis_1e-16_ohm_m2": 10.8}, "structure": {"cell": {"a": 4.142, "b": 8.253, "c": 12.426}, "sites": [["Ag", "2a", 0, 0, 0], ["Ag", "4i", 0, 0, 0.328], ["Ag", "4j", 0.5, 0, 0.1637], ["Au", "4h", 0, 0.2486, 0.5], ["Au", "8l", 0, 0.2514, 0.1672], ["In", "2d", 0.5, 0, 0.5]], "relaxed_in": "r²SCAN", "starting_structure": "a calculated one from the Alexandria database"}, "ground_state": {"method": "r²SCAN", "program": "dft", "energy_above_hull_meV_per_atom": 13, "magnetic_order": "none"}, "notes_on_the_results": {"notes": ["The plasma frequency is 8.03 eV along c, 7.93 along a and 7.62 along b, with a root mean square of 7.86. On their own k-mesh, these sums have 0.27 states per eV and atom at the Fermi level.", "The resistivity times λ is 9.75 × 10⁻¹⁶ Ω m² along a, 9.89 along c and 10.8 along b, with a harmonic mean of 10.1."]}, "run_times": {"this_property": ["r²SCAN single point with band energies, 14 runs (12 atoms, 288 k-points): from 9 s (bands at 76 k-points) to 2.0 min (bands at 639 k-points) on 16 vCPUs, summing to 8.4 min.", "BoltzTraP2, band interpolation and Boltzmann transport, 4 runs (12 atoms, 7 bands): from 14 s (76 irreducible k-points) to 18 s (1,151 irreducible k-points) on 4 vCPUs (AMD EPYC), summing to 64 s.", "BoltzTraP2, band interpolation and Boltzmann transport (12 atoms, 7 bands, 3,194 irreducible k-points): 48 s on 32 vCPUs (Intel Xeon).", "Together these used 2.7 vCPU-hours."]}}